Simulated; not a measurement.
{"formula": "Sc3Hf4TiN8", "space_group": "R-3m", "property": "relaxed structure and formation energy", "method": {"name": "r²SCAN", "program": "dft", "known_error": "On compounds other than oxides and halides in our tests, it missed measured formation enthalpies by 0.06 eV per atom and volumes by 1.6% on average. Its competing phases and elements may have used any of our builds. Put on one zero, their energies agreed within 0.13 meV per atom in nine of ten, but about one magnetic run in fifty ended in another state."}, "notes": ["A learned potential took the relaxation's first steps, and DFT finished it. No distortion of lower symmetry was looked for, except any that an order of spins or orbitals brings, so the crystal may be unstable against one.", "The values with spin–orbit coupling rest on a further run, with no atom moved. All the others leave it out.", "The hull is built from a list of measured and predicted phases of these elements, in the same method. Most of those were relaxed by a learned potential and then loosely by DFT, which in a few left the potential's cell as it was.", "In our tests the cohesive energies of 22 transition metals missed by 0.4 eV per atom on average, and a compound carries its elements' errors in proportion.", "The states at the Fermi level are averaged over about 0.1 eV.", "A label such as Hf1 counts that element's sites, in the structure's order.", "The formation energy is relative to hcp Sc (ferromagnetic in r²SCAN, unlike the real metal; the moments lower that metal by about 40 meV per Sc atom), hcp Hf, ω-Ti (lower in r²SCAN than its usual form) and N₂ molecules.", "Our list of phases has no other structure of this formula, so none was compared."], "caution": "Some of these results are doubtful; see the notes after them.", "structure": {"cell": {"a": 6.344, "c": 15.495}, "sites": [["Sc", "9d", 0.5, 0, 0.5], ["Hf", "3a", 0, 0, 0], ["Hf", "9e", 0.5, 0, 0], ["Ti", "3b", 0, 0, 0.5], ["N", "6c", 0, 0, 0.2515], ["N", "18h", 0.1653, 0.8347, 0.5837]], "relaxed_in": "r²SCAN", "before_relaxation": {"source": "a calculated one from the Alexandria database", "space_group": "R-3m", "cell": {"a": 6.368, "c": 15.543}, "sites": [["Sc", "9d", 0.5, 0, 0.5], ["Hf", "3a", 0, 0, 0], ["Hf", "9e", 0.5, 0, 0], ["Ti", "3b", 0, 0, 0.5], ["N", "6c", 0, 0, 0.2517], ["N", "18h", 0.1655, 0.8345, 0.584]]}}, "values": {"formation_energy_eV_per_atom": -2.047, "energy_above_hull_meV_per_atom": 19, "cohesive_energy_eV_per_atom": 7.08, "band_gap_eV": 0.0, "states_at_fermi_level_per_eV_per_atom": 0.26, "unenhanced_sommerfeld_coefficient_mJ_per_K2_per_mol_of_atoms": 0.62, "density_g_per_cm3": 9.31, "volume_Å3_per_atom": 11.25, "magnetic_order": "none", "kind_of_order_is_decided_in_this_method": false, "formation_energy_with_spin_orbit_eV_per_atom": -2.045, "band_gap_with_spin_orbit_eV": 0.0, "states_at_fermi_level_with_spin_orbit_per_eV_per_atom": 0.26, "dimensions_of_bonding": 3, "is_polar": false, "nearest_neighbours_Å": {"Hf–N": 2.23, "Ti–N": 2.23, "Sc–N": 2.25}, "neighbours": {"Sc": "6 N at 2.25 Å, 6 Hf at 3.17 Å, 4 Sc at 3.17 Å and 2 Ti at 3.17 Å [ScN₆ octahedron]", "Hf1": "6 N at 2.25 Å, 6 Sc at 3.17 Å and 6 Hf at 3.17 Å [HfN₆ octahedron]", "Hf2": "6 N at 2.23 Å, 4 Sc at 3.17 Å, 2 Ti at 3.17 Å and 6 Hf at 3.17 Å [HfN₆ octahedron]", "Ti": "6 N at 2.23 Å, 6 Hf at 3.17 Å and 6 Sc at 3.17 Å [TiN₆ octahedron]", "N1": "3 Hf at 2.23 Å and 3 Sc at 2.25 Å", "N2": "3 Hf (2 at 2.23 and 1 at 2.25 Å), 1 Ti at 2.23 Å and 2 Sc at 2.25 Å"}, "lowest_mixture_of_other_formulas": [{"formula": "ScHfN2", "space_group": "R-3m", "share_of_atoms": 0.75, "formation_energy_eV_per_atom": -2.111, "structure_is_from": "Alexandria"}, {"formula": "HfN", "space_group": "P6_3/mmc", "share_of_atoms": 0.125, "formation_energy_eV_per_atom": -1.918, "structure_is_from": "OQMD"}, {"formula": "TiN", "space_group": "Fm-3m", "share_of_atoms": 0.125, "formation_energy_eV_per_atom": -1.943, "structure_is_from": "the Materials Project"}], "energy_above_that_mixture_meV_per_atom": 19}, "notes_on_the_results": {"notes": ["Through its 6 N, Sc shares edges with 4 Sc, 6 Hf and 2 Ti, and corners with 6 Hf. Through its 6 N, Hf1 shares edges with 6 Sc and 6 Hf, and corners with 6 Ti. Through its 6 N, Hf2 shares edges with 4 Sc, 6 Hf and 2 Ti, and corners with 6 Sc. Through its 6 N, Ti shares edges with 6 Sc and 6 Hf, and corners with 6 Hf.", "The HfN in the mixture lies 39 meV per atom below a measured form, which is in space group Fm-3m (COD 1539063).", "The magnetic order is undecided, since the lowest states are too close to rank with confidence. One of them has a net moment of 0.5 μB per formula unit, and the values are for another.", "No state is clearly lower than this one, of those found from six collinear starts. With the two compared states relaxed and with the full k-points, this state lies 1.1 meV per Ti below parallel spins."]}, "run_times": {"relaxation_and_ground_state": ["The learned potential PET-MAD, first guess at the structure, which DFT may not use (16 atoms): 16 s on 4 vCPUs (AMD EPYC).", "r²SCAN single point, 5 runs (16 atoms): from 14 s (6×6×6 k-mesh, light settings) to 23 s (6×6×6 k-mesh, spin-polarised, light settings) on 4 vCPUs (AMD EPYC), summing to 99 s.", "r²SCAN single point, 11 runs: from 13 s (16 atoms, 1,568 k-points) to 12 min (32 atoms, 784 k-points, spin-polarised) on 16 vCPUs (AMD EPYC), summing to 26 min.", "r²SCAN relaxation, 5 runs: from 11 s (16 atoms, 6×6×6 k-mesh, 5 steps) to 6.4 min (32 atoms, 784 k-points, spin-polarised, 4 steps) on 16 vCPUs (AMD EPYC), summing to 8.6 min.", "r²SCAN single point with band energies (16 atoms, 7×7×7 k-mesh, bands at 162 k-points): 14 s on 16 vCPUs (AMD EPYC).", "r²SCAN single point with density of states (16 atoms, 5×5×5 k-mesh, 10×10×10 k-mesh for the density of states): 12 s on 16 vCPUs (AMD EPYC).", "r²SCAN+SOC single point with density of states (16 atoms, 5×5×5 k-mesh, 10×10×10 k-mesh for the density of states): 38 s on 16 vCPUs (AMD EPYC).", "Together these used 9.8 vCPU-hours."]}}